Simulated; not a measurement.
{"formula": "AlWO4", "space_group": "Cmmm", "property": "surface energy and band edges", "of": {"face": "(1 0 0)", "termination": "O, with AlWO2 at 1.91 Å beneath it as cut"}, "method": {"name": "r²SCAN+U (U = 3 eV on W) on a slab, with HSE06 for the band edges that are marked so", "program": "dft", "known_error": "Magnets with a gap are untested, and on ten faces of other crystals ionisation energies were on average 0.8 eV too low in r²SCAN and 0.4 eV off in HSE06, and up to 1.7 and 1.1 too low. No slab in those tests had a U."}, "notes": ["Those differ slightly, which adds to the error of any difference between the runs, and can by itself fail a check.", "The slab was started in the crystal's magnetic order, and no other was tried at the face.", "The band edges are the crystal's own, and leave out the face's states in the gap.", "The moments are sizes, for each element's outermost atoms, however deep those lie. Each is within a sphere whose radius is about 0.4 of its atom's shortest bond, so a change in that bond at the face changes the value by that alone.", "The cut isn't flat, but goes round some atoms.", "The cut breaks 20.9 Al–O (1.93 Å) bonds per nm², for the two new faces together.", "In the slab's middle, the orbitals that have a U started from the crystal's own filling. Near its faces they went on from a thinner slab's, which had started from that too. The free atoms were slightly shaken. The outer ions' other fillings weren't searched, and one may lie lower.", "The slab is bare and stoichiometric. A learned potential (PET-OMat) chose its cut and starting positions, from which r²SCAN+U relaxed it, with its middle held. A reconstruction may have been missed.", "The values leave out spin–orbit coupling.", "The remaining notes are on the crystal's structure and ground state.", "A measured crystal that otherwise matches it is reported with a distortion to a lower symmetry, which the calculated one lacks.", "The gap in r²SCAN+U may be too narrow, but a U on Mo or W can also open a gap in a crystal that is really a metal.", "The magnetic orders were compared without spin–orbit coupling, which is strong on W, and can change which is lowest.", "r²SCAN+U can choose the wrong magnetic order, or give one to a crystal that really has none.", "A U can give moments to a compound with one d electron that really has none, as it does the metal SrVO₃, and VO₂, whose ions really pair."], "caution": "Some of these results are doubtful; see the notes after them.", "structure": {"cell": {"a": 6.304, "b": 6.469, "c": 2.96}, "sites": [["Al", "2a", 0, 0, 0], ["W", "2c", 0.5, 0, 0.5], ["O", "4h", 0.1973, 0, 0.5], ["O", "4i", 0, 0.2906, 0]], "relaxed_in": "r²SCAN+U (U = 3 eV on W)", "starting_structure": "a calculated one from the Materials Project", "slab": {"atoms": 72, "thickness_A": 18.9, "surface_cell": {"a": 5.92, "b": 7.11, "gamma": 65.4}}}, "values": {"surface_energy_J_per_m2": 1.96, "ionisation_energy_eV": 7.81, "electron_affinity_eV": 5.74, "ionisation_energy_hse06_eV": 7.38, "electron_affinity_hse06_eV": 5.61, "gap_at_face_eV": 1.87, "empty_surface_states_below_conduction_bottom_eV": 0.2, "tensile_surface_stress_averaged_over_directions_N_per_m": 2.9, "outer_atoms_move_out_from_slab_middle_A": {"O": 0.12}, "moment_within_spheres_of_topmost_atoms_μB": {"W": 0.26}, "their_moment_within_spheres_in_the_crystal_μB": {"W": 0.41}}, "ground_state": {"method": "r²SCAN+U", "program": "dft", "energy_above_hull_meV_per_atom": 7, "magnetic_order": "antiferromagnetic"}, "notes_on_the_results": {"notes": ["The surface energy isn't converged with thickness, or else the two slabs' spins or orbitals are in different states: a thinner slab gives 1.68 J/m².", "In HSE06 the crystal and the slab may have their open shells in different states, so its band edges are less sure.", "The surface stress isn't converged with thickness: a thinner slab gives 4.9 N/m.", "The remaining notes are on the crystal's structure and ground state.", "The crystal lies 7 meV per atom above another structure of this formula, a measured one (COD 1544388) in space group C2/m.", "A U works against bonds between atoms of Mo or W, and favours moments in their place: in our tests with r²SCAN, it removed the pairs of MoO₂'s measured structure, and took the real La₂Mo₂O₇ from 9 to 67 meV per atom above the hull. Here such atoms have moments and lie near enough to bond, so those moments, the structure and any gap may be false, and the crystal may seem more stable than it is."]}, "run_times": {"this_property": ["The learned potential PET-OMat, first guess at the structure, which DFT may not use (12 atoms): 9 s on 4 vCPUs (AMD EPYC).", "The learned potential PET-OMat, screening and relaxations of candidate slabs, 3 runs (at most 96 atoms): from 66 s (1 face) to 5.8 min (13 faces) on 16 vCPUs (AMD EPYC), summing to 9.2 min.", "r²SCAN+U relaxation in a fixed cell, 10 runs (spin-polarised): from 12 s (12 atoms, 128 k-points, 6 steps) to 3.9 min (48 atoms, 9 k-points, cell with vacuum, 22 steps) on 16 vCPUs (AMD EPYC), summing to 13 min.", "r²SCAN+U single point, 5 runs (12 atoms, spin-polarised): from 8 s (128 k-points) to 9 s (100 k-points) on 4 vCPUs (AMD EPYC), summing to 44 s.", "r²SCAN+U single point, 9 runs (spin-polarised, cell with vacuum): from 16 s (36 atoms, 9 k-points) to 56 s (60 atoms, 20 k-points) on 16 vCPUs (AMD EPYC), summing to 5.7 min.", "r²SCAN+U single point with band energies, 3 runs (spin-polarised, cell with vacuum): from 1.9 min to 2.5 min (both of those: 72 atoms, 12 k-points, bands at 29 k-points) on 16 vCPUs (AMD EPYC), summing to 6.5 min.", "r²SCAN+U single point with band energies (12 atoms, 60 k-points, bands at 1 k-point, spin-polarised): 6 s on 4 vCPUs (AMD EPYC).", "HSE06 single point with band energies (12 atoms, 60 k-points, bands at 3 k-points, spin-polarised): 16 s on 16 vCPUs (AMD EPYC).", "PBEsol+U single point, 2 runs (12 atoms, 36 k-points, spin-polarised): 5 to 6 s each on 4 vCPUs (AMD EPYC).", "PBEsol+U search for the lowest filling of the orbitals (12 atoms, 36 k-points, spin-polarised, light settings): 16 s on 4 vCPUs (AMD EPYC).", "HSE06 single point with band energies (12 atoms, 60 k-points, bands at 3 k-points, spin-polarised): 56 s on 16 vCPUs (AMD EPYC).", "HSE06 single point, with its SCF unconverged (48 atoms, 6 k-points, spin-polarised, cell with vacuum): 3.3 min on 16 vCPUs (AMD EPYC).", "HSE06 single point, 3 runs (spin-polarised, cell with vacuum): from 11 min (36 atoms, 9 k-points) to 42 min (48 atoms, 6 k-points) on 16 vCPUs (AMD EPYC), summing to 78 min.", "Together these used 31 vCPU-hours.", "These runs were for 3 cuts of its faces together."]}}